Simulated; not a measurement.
{"material": "ZrPtGe", "space_group": "Pnma (62)", "method": "Plane-wave PAW DFT in our DFT code, on a perfect, fully ordered crystal, which may really be disordered, or stable only at another pressure or temperature. The main method, r²SCAN, relaxed it at 0 K within its space group, and searched its primitive cell for a lower electronic or magnetic state. Its Fermi surface is in r²SCAN, PBEsol, LAK (the meta-GGA of Lebeda, Aschebrock and Kümmel), HSE06 and r²SCAN with spin–orbit coupling, all from that structure and any moments, with no further search. Spin–orbit coupling is left out unless it's named. The interpolated bands were cut into sheets at a row of energies, for a thermal mean at 295 K, and Chambers's formula was summed over the electrons' semiclassical orbits on them, without magnetic breakdown. Except in any section on phonons, the scattering isn't calculated. Every state is assumed to have either the same mean free path λ or the same relaxation time, whose size then cancels from the weak-field Hall coefficient.", "definitions": "The Hall tensor R is that of E = (R B) × J, and is negative for electrons. Its mean is a third of its trace. The Hall density is 1/|eR|, from that mean, and counts the carriers only for a single round pocket. ρλ is the resistivity times an equal path, and its mean is that of the mean conductivity. The Hall mobility is the size of the mean R over the mean resistivity, so in an anisotropic metal it mixes directions. It's left out where the anisotropy is extreme, or puts it above the mobility for every choice of axes. The ballistic conductance is per area of the named plane. x lies along a, y in the plane of a and b, and z at right angles to both.", "tests": "Our tests, as shares of a Hall tensor's largest component (or of 0.5e-10 m³/C, if that is more), for assumed scattering: in the main method, finer meshes and sheets moved about 4,000 metals' tensors at 0 K by a median 0.3%, about one in 100 by over 10%, and the worst by 56%. Our own sum over the triangles stands in for the orbits where the usual sheets failed, where ρλ differs over tenfold between directions, or where the tensors at 0 and 295 K lie very far apart. In PBEsol, VASP with BoltzTraP2 repeated 131 cells of up to 8 atoms within a median 2.5% for equal paths and 5% for equal times, though a tenth were over about 20% off, and the worst 73%. The finer settings moved the mean transverse magnetoresistance at 100 T nm by a median 0.3% of itself and up to 20%, where it's over 0.001%. HSE06's k-mesh is twice as coarse as the others', and neither it nor the phonons' meshes were tested.", "lab_check": "Our Hall coefficients missed their lab check, which was fixed beforehand for equal paths. In 15 nonmagnetic compounds at room temperature, two of them silicides and none an aluminide, the main method's differed from the measured ones by a median 59%, with one sign wrong, and 5 of 14 elements' signs were wrong too. For equal times the compounds' differed by 57%, with no sign wrong. With the phonons' own scattering they differed by 39%, with no sign wrong, in the 14 that gave a value. Most of the measurements are of films or were read off figures, and three doubtful ones were left out. Other studies of three of our worst misses, which we looked for only afterwards, differ from those used by up to tenfold and lie nearer to ours, so these figures may overstate our errors up to twofold.", "series": ["Crystals in Pnma with 4 Ge, 4 Pt and 4 X in the primitive cell: Hall coefficients", "Crystals in Pnma with 4 Ge, 4 Zr and 4 X in the primitive cell: Hall coefficients"], "doubts": ["Some of these results are doubtful; see the notes after them."], "with_the_phonons'_scattering": "Its phonons weren't calculated, so its stability is unchecked too.", "Hall_coefficient_at_295_K_for_assumed_scattering_1e-10_m3_C": {"r²SCAN": {"equal_mean_free_paths": {"field along a": -227.0, "field along b": 44.6, "field along c": 119.0, "mean": -21.1}, "equal_relaxation_times": {"field along a": -215.0, "field along b": 40.5, "field along c": 120.0, "mean": -18.3}}, "PBEsol": {"equal_mean_free_paths": {"field along a": -166.0, "field along b": 48.6, "field along c": 101.0, "mean": -5.29}, "equal_relaxation_times": {"field along a": -166.0, "field along b": 36.4, "field along c": 80.6, "mean": -16.5}}, "LAK": {"equal_mean_free_paths": {"field along a": -229.0, "field along b": 49.3, "field along c": 116.0, "mean": -21.2}, "equal_relaxation_times": {"field along a": -219.0, "field along b": 43.5, "field along c": 113.0, "mean": -20.9}}, "HSE06": {"equal_mean_free_paths": {"field along a": -239.0, "field along b": 62.9, "field along c": 133.0, "mean": -14.4}, "equal_relaxation_times": {"field along a": -211.0, "field along b": 59.6, "field along c": 132.0, "mean": -6.49}}, "r²SCAN with spin–orbit coupling": {"equal_mean_free_paths": {"field along a": -271.0, "field along b": 39.7, "field along c": 125.0, "mean": -35.7}, "equal_relaxation_times": {"field along a": -202.0, "field along b": 73.3, "field along c": 177.0, "mean": 16.0}}}, "its_mean_for_equal_paths": {"sign": "All 5 methods with a value have it negative, though they share that assumption.", "range_across_methods_1e-10_m3_C": 30.4, "as_percent_of_their_mean_size": 160.0, "equal_times_give_the_opposite_sign_in": ["r²SCAN with spin–orbit coupling"]}, "by_band_in_r²SCAN_for_equal_paths": {"about": "The bands near the Fermi level, upwards in energy, but for those with next to no part. Two that a screw axis sticks together on a face of the zone count as one.", "bands": [{"percent_of_the_conductivity": 45.1, "part_of_the_mean_Hall_coefficient_1e-10_m3_C": 134.0}, {"percent_of_the_conductivity": 54.9, "part_of_the_mean_Hall_coefficient_1e-10_m3_C": -155.0}]}, "magnetoresistance": {"about": "The rise of the resistivity in a field, in % and to no finer than 0.001, for equal paths. It depends only on the field times the path. A mean is over fields and currents along x, y and z. These values have no lab check.", "transverse_mean": {"r²SCAN": {"100 T nm": 5.1, "1000 T nm": 180.0}, "PBEsol": {"100 T nm": 4.6, "1000 T nm": 160.0}, "LAK": {"100 T nm": 5.1, "1000 T nm": 180.0}, "HSE06": {"100 T nm": 5.8, "1000 T nm": 200.0}, "r²SCAN with spin–orbit coupling": {"100 T nm": 5.5, "1000 T nm": 200.0}}, "longitudinal_mean": {"r²SCAN": {"100 T nm": 0.97, "1000 T nm": 15.0}, "PBEsol": {"100 T nm": 0.96, "1000 T nm": 15.0}, "LAK": {"100 T nm": 0.97, "1000 T nm": 15.0}, "HSE06": {"100 T nm": 1.1, "1000 T nm": 17.0}, "r²SCAN with spin–orbit coupling": {"100 T nm": 0.77, "1000 T nm": 9.6}}, "in_r²SCAN_at_100_T_nm": {"field along x": {"current along x": 1.4, "current along y": 5.6, "current along z": 11.0}, "field along y": {"current along x": 1.9, "current along y": 0.52, "current along z": 2.1}, "field along z": {"current along x": 5.6, "current along y": 4.5, "current along z": 1.0}}}, "Fermi_surface": {"r²SCAN": {"rho_lambda_1e-16_ohm_m2": {"along a": 226.0, "along b": 130.0, "along c": 201.0, "mean": 175.0}, "mean_speed_1e5_m_s": 3.4, "ballistic_conductance_1e15_S_m2": {"(001)": 0.0393, "(100)": 0.0356, "(010)": 0.0511, "(110)": 0.0485, "(101)": 0.0385, "(011)": 0.0489, "(111)": 0.0472}}, "PBEsol": {"rho_lambda_1e-16_ohm_m2": {"along a": 192.0, "along b": 114.0, "along c": 168.0, "mean": 150.0}, "mean_speed_1e5_m_s": 3.16, "ballistic_conductance_1e15_S_m2": {"(001)": 0.0464, "(100)": 0.0416, "(010)": 0.0584, "(110)": 0.0559, "(101)": 0.045, "(011)": 0.0565, "(111)": 0.0548}}, "LAK": {"rho_lambda_1e-16_ohm_m2": {"along a": 231.0, "along b": 127.0, "along c": 206.0, "mean": 176.0}, "mean_speed_1e5_m_s": 3.48, "ballistic_conductance_1e15_S_m2": {"(001)": 0.0388, "(100)": 0.035, "(010)": 0.0517, "(110)": 0.0489, "(101)": 0.0378, "(011)": 0.0493, "(111)": 0.0475}}, "HSE06": {"rho_lambda_1e-16_ohm_m2": {"along a": 260.0, "along b": 128.0, "along c": 242.0, "mean": 190.0}, "mean_speed_1e5_m_s": 4.07, "ballistic_conductance_1e15_S_m2": {"(001)": 0.034, "(100)": 0.0313, "(010)": 0.0499, "(110)": 0.0468, "(101)": 0.0333, "(011)": 0.047, "(111)": 0.045}}, "r²SCAN with spin–orbit coupling": {"rho_lambda_1e-16_ohm_m2": {"along a": 234.0, "along b": 151.0, "along c": 262.0, "mean": 204.0}, "mean_speed_1e5_m_s": 3.02, "ballistic_conductance_1e15_S_m2": {"(001)": 0.0316, "(100)": 0.0333, "(010)": 0.0438, "(110)": 0.0421, "(101)": 0.0331, "(011)": 0.0418, "(111)": 0.0407}}}, "at_0_K": {"Hall_coefficient_1e-10_m3_C": {"r²SCAN": {"equal_mean_free_paths": {"field along a": -466.0, "field along b": 36.9, "field along c": 132.0, "mean": -99.0}, "equal_relaxation_times": {"field along a": -453.0, "field along b": 38.4, "field along c": 138.0, "mean": -92.4}}, "PBEsol": {"equal_mean_free_paths": {"field along a": -238.0, "field along b": 38.2, "field along c": 121.0, "mean": -26.4}, "equal_relaxation_times": {"field along a": -203.0, "field along b": 37.4, "field along c": 98.3, "mean": -22.4}}, "LAK": {"equal_mean_free_paths": {"field along a": -345.0, "field along b": 45.7, "field along c": 130.0, "mean": -56.2}, "equal_relaxation_times": {"field along a": -308.0, "field along b": 43.1, "field along c": 129.0, "mean": -45.4}}, "HSE06": {"equal_mean_free_paths": {"field along a": -272.0, "field along b": 65.5, "field along c": 145.0, "mean": -20.5}, "equal_relaxation_times": {"field along a": -214.0, "field along b": 63.1, "field along c": 146.0, "mean": -1.45}}, "r²SCAN with spin–orbit coupling": {"equal_mean_free_paths": {"field along a": -414.0, "field along b": -3.07, "field along c": 122.0, "mean": -98.5}, "equal_relaxation_times": {"field along a": -242.0, "field along b": 73.9, "field along c": 218.0, "mean": 16.8}}}, "largest_change_of_a_component_with_finer_meshes_and_sheets_in_r²SCAN": {"equal_mean_free_paths": {"1e-10_m3_C": 0.19, "percent_of_the_largest_component": 0.0}, "equal_relaxation_times": {"1e-10_m3_C": 0.2, "percent_of_the_largest_component": 0.0}}}, "copper_calculated_likewise": {"Hall_coefficient_at_295_K_1e-10_m3_C": {"with_the_phonons'_scattering": {"r²SCAN": -0.399, "PBEsol": -0.389, "RPBE": -0.477}, "equal_mean_free_paths": {"r²SCAN": -0.357, "PBEsol": -0.358, "LAK": -0.35, "HSE06": -0.375}, "equal_relaxation_times": {"r²SCAN": -0.452, "PBEsol": -0.453, "LAK": -0.444, "HSE06": -0.472}}, "transverse_magnetoresistance_at_100_T_nm_percent": {"r²SCAN": 0.027, "PBEsol": 0.027, "LAK": 0.027, "HSE06": 0.028}}, "structure_in_r²SCAN": {"conventional_cell": {"lengths_A": [6.6945, 3.9878, 7.6988], "angles_deg": [90.0, 90.0, 90.0]}, "primitive_vectors_A": [[6.6945, 0.0, 0.0], [0.0, 3.9878, 0.0], [0.0, 0.0, 7.6988]], "fractional_sites": [["Zr", 0.0271, 0.25, 0.1831], ["Zr", 0.4729, 0.75, 0.6831], ["Zr", 0.9729, 0.75, 0.8169], ["Zr", 0.5271, 0.25, 0.3169], ["Pt", 0.1442, 0.25, 0.5643], ["Pt", 0.3558, 0.75, 0.0643], ["Pt", 0.8558, 0.75, 0.4357], ["Pt", 0.6442, 0.25, 0.9357], ["Ge", 0.2543, 0.25, 0.8792], ["Ge", 0.2457, 0.75, 0.3792], ["Ge", 0.7457, 0.75, 0.1208], ["Ge", 0.7543, 0.25, 0.6208]]}, "notes_on_the_results": {"doubts": ["In r²SCAN, PBEsol, LAK, HSE06 and r²SCAN with spin–orbit coupling its Fermi surface is small, so a slight shift of its bands or slight doping could change these values greatly.", "In r²SCAN its bands' parts of the mean Hall coefficient for equal paths nearly cancel, so unequal scattering could change even its sign."]}, "run_times": ["r²SCAN relaxation of the crystal, with a search for lower electronic states, in our DFT code (12 atoms): 361 s on 32 vCPUs (AMD EPYC 9755).", "r²SCAN Fermi sheets at 295 K, with their orbits in a magnetic field, in our DFT code (12 atoms): 144 s on 16 vCPUs (Intel Xeon).", "r²SCAN Fermi sheets at 0 K, with their orbits in a magnetic field, in our DFT code, 2 runs (12 atoms): 65 to 141 s each on 16 vCPUs (AMD EPYC 9755, Intel Xeon).", "PBEsol Fermi sheets at 295 K, with their orbits in a magnetic field, in our DFT code (12 atoms): 205 s on 16 vCPUs (Intel Xeon).", "PBEsol Fermi sheets at 0 K, with their orbits in a magnetic field, in our DFT code (12 atoms): 40 s on 16 vCPUs (Intel Xeon).", "LAK Fermi sheets at 295 K, with their orbits in a magnetic field, in our DFT code (12 atoms): 148 s on 16 vCPUs (Intel Xeon).", "LAK Fermi sheets at 0 K, with their orbits in a magnetic field, in our DFT code (12 atoms): 56 s on 16 vCPUs (Intel Xeon).", "HSE06 Fermi sheets at 295 K, with their orbits in a magnetic field, in our DFT code (12 atoms): 274 s on 16 vCPUs (Intel Xeon).", "HSE06 Fermi sheets at 0 K, with their orbits in a magnetic field, in our DFT code (12 atoms): 175 s on 16 vCPUs (AMD EPYC 9755).", "r²SCAN with spin–orbit coupling Fermi sheets at 295 K, with their orbits in a magnetic field, in our DFT code (12 atoms): 522 s on 16 vCPUs (Intel Xeon).", "r²SCAN with spin–orbit coupling Fermi sheets at 0 K, with their orbits in a magnetic field, in our DFT code (12 atoms): 167 s on 16 vCPUs (AMD EPYC)."]}